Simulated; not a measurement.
{"material": "Pnma TiSi(001) on P6₃/mmc Mg(0001)", "family": "joints between two conductors", "design": {"substrate": "Mg", "film": "TiSi", "fit": 1}, "method": "One abrupt interface between two stoichiometric slabs in vacuum, at 0 K, with the film strained to the substrate. Indices are on the axes of each space group's standard setting. Each crystal was relaxed beforehand in r²SCAN+rVV10 in VASP. The learned potential PET-MAD ranked its faces and endings, and with D3 chose the arrangement, and but for magnetic metals and some other magnets set the film's thinning and inner displacements and each slab's far face, which DFT holds as they are. r²SCAN+rVV10 in our DFT code (PAW, 480 eV, dipole correction) relaxed up to 6 Å on each side of the interface, and the same atoms of each slab alone, for up to three pairs of endings. The values are those of the pair with the highest work of separation less the cost of its two cuts, which is the potential's less what the bare slabs gain in DFT.", "check_against_measurements": {"summary": "The works were compared with published values for 30 pairs. The 6 pairs of solid elements, whose values rest on estimated surface energies, were 0.27 J/m² off (root mean square), but the 24 of a metal on a carbide, nitride or boride, mostly measured as liquid drops and then raised by 28% (the median by which the solid metals' calculated surface energies exceed their liquids' measured surface tensions), were 1.3 J/m² too high on average, and their differences hardly beat predicting none (1.15 against 1.26 J/m²). The work functions of 41 faces, nearly all of elements, were 0.31 eV off, and 0.11 eV too low on average. Works between other compounds, and the distance, are unchecked. About a fifth of the library was added after this comparison: most of its magnets, ordered alloys and semimetals, every crystal of over 24 atoms, and those with Pr, Nd or a noble gas.", "properties": {"work of separation": {"bar": "missed, with an error in a change of 1.18 J/m², against a bar of 0.45 and 1.44 for predicting no change", "least_change_taken_as_resolved": "1.45 J/m²"}, "contact potential": {"bar": "missed, with an error in a change of 0.41 eV, against a bar of 0.30 and 0.82 for predicting no change", "least_change_taken_as_resolved": "0.45 eV"}}}, "warnings": ["Nothing tests whether the two crystals would react, or whether this interface could be grown. Other faces, endings or oxygen contents can give very different values."], "caution": "Some of these results are doubtful; see the notes after them.", "substrate": {"formula": "Mg", "space_group": "P6_3/mmc", "lattice_lengths_A": [3.142, 3.142, 5.236], "face": "(0001)", "cells_in_the_ending": 1, "outer_planes_before_relaxing": "Mg, Mg at 2.6 Å", "bare_work_function_eV": 3.86}, "film": {"formula": "TiSi", "space_group": "Pnma", "lattice_lengths_A": [6.5, 3.627, 4.988], "face": "(001)", "cells_in_the_ending": 1, "outer_planes_before_relaxing": "TiSi, TiSi at 1.2 Å, TiSi at 2.5 Å", "note": "The lattice lengths are the unstrained crystal's, and the bare levels the strained film's.", "bare_work_function_eV": 3.93}, "fit": "3 cells of TiSi(001) on 8 of Mg(0001), with [100] along [11-20], in 68.4 Å² and 100 atoms; the film is strained by +0.0% and −3.3% in the plane and +0.7% along its normal", "values": {"work_of_separation_J_per_m2": 1.71, "shortest_distance_across_A": 2.64, "contact_potential_eV": 0.07}, "standard_errors": {}, "definitions": {"work_of_separation_J_per_m2": "The energy to part the interface into two relaxed slabs, with the film still strained.", "shortest_distance_across_A": "The shortest distance between an atom of the substrate and one of the film.", "contact_potential_eV": "The film's work function less the substrate's, on the bare faces that join."}, "search": ["the learned potential PET-MAD, with D3's dispersion, relaxed 32 placings, and has a work of separation of 2.00 J/m² for this one", "Mg ends, before relaxing and in one cell of its face, in Mg, Mg at 2.6 Å", "TiSi ends, before relaxing and in one cell of its face, in TiSi, TiSi at 1.2 Å, TiSi at 2.5 Å"], "other_endings": [], "bonding": "shortest distance across 2.64 Å (Si–Mg, the film's atom first); contacts within 1.17 times their covalent radii and 0.7 Å of both atoms' shortest: Si–Mg 16.1 per nm² at 2.64–2.79 Å, Ti–Mg 19.0 per nm² at 2.87–3.35 Å", "structure": {"cell_A": [[6.284, 0.0, 0.0], [0.0, 10.883, 0.0], [0.0, 0.0, 38.4]], "symbols": "Mg Mg Mg Mg Mg Mg Mg Mg Mg Mg Mg Mg Mg Mg Mg Mg Mg Mg Mg Mg Mg Mg Mg Mg Mg Mg Mg Mg Mg Mg Mg Mg Mg Mg Mg Mg Mg Mg Mg Mg Ti Si Si Ti Ti Si Si Ti Ti Si Si Ti Ti Si Si Ti Ti Si Si Ti Ti Si Si Ti Ti Si Si Ti Ti Si Si Ti Ti Si Si Ti Ti Si Si Ti Ti Si Si Ti Ti Si Si Ti Ti Si Si Ti Ti Si Si Ti Ti Si Si Ti", "substrate_atoms": 40, "positions_from_the_learned_potential_A": [[1.57, 0.91, 7.31], [0.0, 1.81, 9.93], [1.57, 0.91, 12.53], [6.23, 1.86, 15.1], [1.37, 0.85, 17.49], [4.71, 0.91, 7.31], [3.14, 1.81, 9.93], [4.71, 0.91, 12.53], [3.16, 1.72, 14.97], [4.24, 0.93, 18.45], [3.14, 3.63, 7.31], [1.57, 4.53, 9.93], [3.14, 3.63, 12.53], [1.56, 4.52, 14.93], [2.96, 3.38, 17.27], [1.57, 6.35, 7.31], [0.0, 7.25, 9.93], [1.57, 6.35, 12.53], [6.25, 7.31, 15.15], [1.28, 5.83, 17.52], [0.0, 3.63, 7.31], [4.71, 4.53, 9.93], [0.0, 3.63, 12.53], [4.74, 4.62, 15.23], [6.0, 3.34, 17.89], [4.71, 6.35, 7.31], [3.14, 7.25, 9.93], [4.71, 6.35, 12.53], [3.13, 7.29, 15.41], [4.23, 5.75, 18.47], [3.14, 9.07, 7.31], [1.57, 9.98, 9.93], [3.14, 9.07, 12.53], [1.59, 10.01, 14.96], [4.12, 8.76, 18.53], [0.0, 9.07, 7.31], [4.71, 9.98, 9.93], [6.28, 9.07, 12.53], [4.77, 10.0, 15.53], [1.22, 8.77, 17.59], [5.0, 10.59, 30.99], [3.33, 1.52, 31.09], [0.29, 1.52, 30.12], [2.06, 10.59, 29.89], [4.22, 1.52, 28.61], [6.0, 10.59, 28.57], [2.84, 10.59, 27.47], [1.08, 1.52, 27.43], [5.18, 10.59, 26.14], [3.41, 1.52, 26.07], [0.27, 1.52, 24.99], [2.03, 10.59, 24.93], [4.22, 1.53, 23.63], [5.98, 10.59, 23.58], [2.84, 10.6, 22.52], [1.06, 1.52, 22.4], [5.18, 10.6, 21.16], [3.41, 1.51, 21.02], [0.23, 1.48, 19.9], [1.97, 10.52, 20.05], [5.0, 3.34, 30.99], [3.33, 5.15, 31.09], [0.29, 5.15, 30.12], [2.06, 3.34, 29.89], [4.22, 5.15, 28.61], [6.0, 3.34, 28.57], [2.84, 3.33, 27.47], [1.08, 5.15, 27.43], [5.18, 3.34, 26.14], [3.41, 5.15, 26.07], [0.27, 5.15, 24.99], [2.03, 3.33, 24.92], [4.22, 5.14, 23.64], [5.98, 3.33, 23.55], [2.85, 3.33, 22.47], [1.07, 5.14, 22.41], [5.19, 3.33, 21.1], [3.41, 5.16, 21.03], [0.22, 5.19, 19.93], [1.99, 3.34, 19.95], [5.0, 6.96, 30.99], [3.33, 8.78, 31.09], [0.29, 8.78, 30.12], [2.06, 6.96, 29.89], [4.22, 8.78, 28.61], [6.0, 6.96, 28.57], [2.84, 6.96, 27.47], [1.08, 8.78, 27.43], [5.18, 6.97, 26.14], [3.41, 8.77, 26.07], [0.27, 8.77, 24.99], [2.03, 6.96, 24.93], [4.22, 8.78, 23.66], [5.98, 6.96, 23.58], [2.85, 6.95, 22.52], [1.08, 8.78, 22.45], [5.18, 6.96, 21.16], [3.43, 8.78, 21.11], [0.18, 8.78, 20.01], [1.97, 7.03, 20.06]], "relaxed_positions_A": [[1.57, 0.91, 7.31], [0.0, 1.81, 9.93], [1.57, 0.91, 12.53], [6.23, 1.85, 15.09], [1.41, 0.87, 17.5], [4.71, 0.91, 7.31], [3.14, 1.81, 9.93], [4.71, 0.91, 12.53], [3.16, 1.73, 14.98], [4.26, 0.93, 18.47], [3.14, 3.63, 7.31], [1.57, 4.53, 9.93], [3.14, 3.63, 12.53], [1.56, 4.51, 14.93], [2.99, 3.4, 17.29], [1.57, 6.35, 7.31], [0.0, 7.25, 9.93], [1.57, 6.35, 12.53], [6.25, 7.31, 15.15], [1.29, 5.83, 17.54], [0.0, 3.63, 7.31], [4.71, 4.53, 9.93], [0.0, 3.63, 12.53], [4.75, 4.62, 15.22], [6.02, 3.35, 17.91], [4.71, 6.35, 7.31], [3.14, 7.25, 9.93], [4.71, 6.35, 12.53], [3.12, 7.29, 15.4], [4.25, 5.77, 18.49], [3.14, 9.07, 7.31], [1.57, 9.98, 9.93], [3.14, 9.07, 12.53], [1.58, 10.01, 14.96], [4.12, 8.78, 18.54], [0.0, 9.07, 7.31], [4.71, 9.98, 9.93], [6.28, 9.07, 12.53], [4.76, 10.0, 15.51], [1.22, 8.79, 17.6], [5.0, 10.6, 31.06], [3.33, 1.53, 31.16], [0.28, 1.53, 30.2], [2.05, 10.6, 29.97], [4.22, 1.53, 28.68], [5.99, 10.6, 28.65], [2.83, 10.6, 27.55], [1.07, 1.53, 27.5], [5.17, 10.6, 26.21], [3.4, 1.53, 26.14], [0.26, 1.53, 25.06], [2.03, 10.6, 24.99], [4.2, 1.54, 23.69], [5.98, 10.6, 23.63], [2.84, 10.61, 22.56], [1.05, 1.53, 22.45], [5.2, 10.61, 21.21], [3.4, 1.53, 21.06], [0.23, 1.48, 19.91], [1.97, 10.53, 20.08], [5.0, 3.34, 31.06], [3.33, 5.16, 31.16], [0.28, 5.16, 30.2], [2.05, 3.34, 29.97], [4.22, 5.16, 28.68], [5.99, 3.34, 28.65], [2.83, 3.34, 27.55], [1.07, 5.16, 27.5], [5.17, 3.35, 26.21], [3.4, 5.15, 26.14], [0.26, 5.15, 25.06], [2.04, 3.34, 24.98], [4.2, 5.14, 23.69], [5.98, 3.34, 23.61], [2.83, 3.34, 22.52], [1.05, 5.15, 22.45], [5.21, 3.34, 21.16], [3.4, 5.15, 21.06], [0.22, 5.2, 19.94], [1.98, 3.34, 19.98], [5.0, 6.97, 31.06], [3.33, 8.79, 31.16], [0.28, 8.79, 30.2], [2.05, 6.97, 29.97], [4.22, 8.78, 28.68], [5.99, 6.97, 28.65], [2.83, 6.97, 27.55], [1.07, 8.78, 27.5], [5.17, 6.97, 26.21], [3.4, 8.78, 26.14], [0.26, 8.78, 25.06], [2.03, 6.97, 24.99], [4.2, 8.78, 23.71], [5.98, 6.96, 23.63], [2.84, 6.96, 22.56], [1.07, 8.78, 22.5], [5.19, 6.96, 21.21], [3.42, 8.79, 21.14], [0.17, 8.78, 20.02], [1.97, 7.04, 20.08]], "largest_force_eV_per_A": 0.014}, "notes_on_the_results": {"warnings": ["The joined cell has rearranged, moving an atom of Mg in Mg by 1.3 Å, and another search could end elsewhere."]}, "run_times": ["structure search with the learned potential PET-MAD and D3 (100 atoms): 136 s on 16 vCPUs (AMD EPYC).", "r²SCAN+rVV10 relaxation of a slab in our DFT code, 3 runs (40 to 100 atoms): 27 to 471 s each on 16 vCPUs (AMD EPYC, Intel Xeon).", "r²SCAN+rVV10 single point of a slab in our DFT code, 3 runs (40 to 100 atoms): 86 to 172 s each on 16 vCPUs (AMD EPYC, Intel Xeon)."]}